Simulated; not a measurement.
{"material": "amorphous Zr₆₄Cu₃₆", "nominal_atomic_percent": {"Cu": 36.0, "Zr": 64.0}, "how_its_cells_were_made": "The learned potential PET-MAD-S 1.6 cooled 6 melts of about 100 atoms (starting temperature 1700 to 1900 K) at 14 to 15 K/ps, with its pressure corrected to DFT's, to 45% of their starting temperature, and then to 300 K in a few ps. VASP, in r²SCAN at one k-point, without spin, then relaxed each glass's atoms and volume at 0 K. So fast a quench leaves more disorder than a real glass has, and the composition may really crystallise or unmix.", "cell": "Number 5 of 6. One cell's values scatter about the glass's.", "atoms_in_the_cell": {"Cu": 36, "Zr": 64}, "structure": {"method": "A learned potential's quench, relaxed in r²SCAN by VASP.", "cubic_cell_side_angstrom": 12.393, "positions_angstrom": {"Cu": [[0.6, 8.91, 4.52], [11.43, 6.23, 1.48], [10.74, 10.42, 10.47], [1.58, 0.07, 6.89], [2.78, 5.79, 3.19], [0.87, 3.07, 11.38], [2.91, 7.78, 4.56], [11.39, 2.12, 0.05], [2.84, 10.02, 3.48], [9.52, 2.67, 6.8], [9.21, 6.31, 10.34], [4.75, 7.07, 9.68], [7.05, 3.65, 3.31], [3.17, 2.55, 0.02], [1.96, 0.53, 11.52], [7.86, 9.31, 0.92], [0.4, 7.11, 12.16], [5.47, 2.94, 9.64], [7.66, 3.4, 8.39], [4.12, 3.93, 2.09], [9.44, 2.64, 4.13], [9.03, 6.0, 0.63], [12.22, 9.4, 0.52], [9.99, 10.6, 0.79], [1.69, 5.48, 10.7], [3.21, 5.28, 8.72], [6.25, 11.58, 8.73], [3.75, 1.46, 2.22], [4.08, 6.2, 1.2], [10.05, 6.72, 5.36], [12.18, 11.85, 0.09], [5.63, 10.22, 0.0], [4.8, 10.3, 7.29], [6.62, 8.76, 8.5], [5.54, 11.98, 5.28], [0.1, 11.21, 5.48]], "Zr": [[9.41, 8.54, 8.5], [2.66, 0.18, 4.46], [9.47, 12.34, 8.45], [5.01, 4.1, 7.23], [9.77, 0.39, 11.45], [7.25, 1.15, 10.18], [4.81, 2.58, 4.6], [0.15, 6.35, 3.9], [6.55, 5.25, 1.36], [2.41, 9.83, 6.26], [11.86, 1.58, 7.23], [11.15, 4.76, 11.65], [2.27, 7.92, 8.75], [7.19, 1.46, 6.62], [10.21, 0.52, 2.27], [0.04, 10.88, 2.77], [10.33, 9.46, 5.51], [2.98, 7.8, 11.75], [1.71, 4.82, 0.89], [7.42, 12.11, 0.72], [10.01, 8.23, 11.89], [12.24, 1.25, 4.28], [4.54, 0.91, 7.51], [8.07, 10.49, 3.54], [7.52, 7.54, 2.99], [4.68, 7.41, 7.01], [4.9, 8.56, 1.85], [11.95, 7.34, 9.75], [12.35, 0.7, 9.88], [1.64, 8.08, 2.02], [5.18, 5.95, 4.27], [5.06, 11.55, 2.62], [0.44, 4.51, 8.59], [9.45, 5.26, 3.27], [7.68, 4.26, 11.15], [2.76, 10.77, 0.75], [2.3, 2.64, 6.64], [7.72, 4.49, 5.75], [11.6, 4.18, 5.59], [1.13, 10.02, 10.74], [7.67, 7.63, 6.02], [5.83, 2.38, 0.64], [2.35, 5.62, 6.05], [9.77, 0.15, 5.35], [2.77, 2.57, 9.63], [1.86, 3.36, 3.84], [12.04, 10.5, 8.07], [9.95, 5.49, 7.84], [2.66, 11.74, 8.98], [7.24, 1.0, 3.48], [10.41, 8.4, 2.61], [7.83, 10.36, 10.54], [12.26, 7.47, 6.85], [4.59, 0.3, 11.21], [8.81, 2.77, 1.06], [10.07, 2.85, 9.56], [5.29, 9.19, 4.76], [7.03, 6.03, 8.7], [4.6, 9.72, 10.06], [4.62, 4.91, 11.24], [6.69, 7.51, 11.59], [1.17, 1.33, 1.58], [7.64, 10.66, 6.66], [11.66, 3.62, 2.4]]}}, "density": {"method": "The volume that VASP's r²SCAN gave after the learned potential's quench.", "known_error": "Against 31 measured amorphous metals it was 3% high on average, and its root-mean-square error in a change was 9%.", "g_per_cm3": 7.09}, "resistivity": {"method": "Calculated by the Kubo–Greenwood formula, in r²SCAN without spin, by our plane-wave PAW DFT code, at 500 eV on a shifted 3×3×3 mesh. The formula's delta function is broadened to a half-width of 0.1 eV at 1/e of its height. The conductivity is averaged over the axes. The structure is VASP's relaxed one, with no thermal motion, so the temperature enters only by the Fermi function. Spin–orbit coupling, localisation beyond the cell, and a real sample's impurities, voids and surfaces are left out.", "known_error": "It narrowly missed our bar on 93 measured amorphous metals with under 40% of Mn, Fe and Co. It was about 10% low on average, and the root-mean-square error of the logarithm was 26% (32% among films), against 53% for one constant. By a split made afterwards, the 71 that are based on transition metals give 21% against 28%, with 83% of clearly different pairs in the right order, where our bar is 85%. All ten that measure over 300 µΩ cm came out at 0.4 to 0.7 of that. Only one of the 93 held nitrogen, and none was a boride or phosphide of an early transition metal.", "cautions": ["Some of these results are doubtful; see the notes after them."], "at_300_k_microohm_cm": 168.0, "at_other_broadenings_microohm_cm": {"0.05 eV": 177.0, "0.2 eV": 160.0, "0.4 eV": 154.0}, "notes_on_the_results": {"cautions": ["In this cell, the program found no broadening at which the conductivity is level at 300 K.", "Among the checked alloys that were calculated at 100 to 200 µΩ cm, one constant did as well as this method (22%), so a small difference from another such alloy may not be real."]}}, "density_of_states": {"method": "Our sums over the same levels, in r²SCAN without spin, by our plane-wave PAW DFT code, each broadened by exp(−x²/s²) with s = 0.15 eV, and counting both spins.", "known_error": "It wasn't checked against measurements. A measured Sommerfeld coefficient is larger than the bare one, by the electrons' coupling to vibrations and spins.", "at_the_fermi_level_per_ev_and_atom": 0.9}, "run_times": ["r²SCAN ground state and Kubo–Greenwood sums in our DFT code (100 atoms): 388 s on 16 vCPUs (AMD EPYC)."]}